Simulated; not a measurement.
{"formula": "Sr6Te3Se2S", "space_group": "C2/m", "property": "Raman spectrum", "method": {"name": "harmonic modes at Γ, from force constants by displacements in r²SCAN+rVV10, and Born charges and Raman tensors by perturbation theory in r²SCAN, with Placzek's formula for a powder's areas at 532 nm and 300 K, off resonance", "program": "The DFT code, with our own scripts for the modes, their symmetries and their areas", "known_error": "In our tests on 40 insulators, half of 110 measured Raman lines were met within 1.4%, and nine in ten within 7%; the line of largest area was the one that is measured strongest in 8 of 10 crystals (whose spectra we took from memory), and no efficiency was set against a measured one."}, "notes": ["Strongest means of largest area. Widths aren't calculated, and a narrow line may stand taller.", "Only a few kinds of bond are examined in naming a mode's motion, so it may also stretch others.", "The values leave out spin–orbit coupling.", "The remaining notes are on the crystal's structure and ground state.", "The gap in r²SCAN+rVV10 is typically 20 to 30% too narrow, by our tests.", "With spin–orbit coupling a gap in r²SCAN+rVV10 is usually too narrow, so it needn't be nearer the real one than the gap without."], "caution": "Some of these results are doubtful; see the notes after them.", "structure": {"cell": {"a": 19.791, "b": 4.529, "c": 9.09, "beta": 103.54}, "sites": [["Sr", "4i", 0.1604, 0, 0.5901], ["Sr", "4i", 0.1699, 0, 0.0749], ["Sr", "4i", 0.4973, 0, 0.2646], ["Te", "2a", 0, 0, 0], ["Te", "4i", 0.3326, 0, 0.6657], ["Se", "4i", 0.334, 0, 0.1679], ["S", "2c", 0, 0, 0.5]], "relaxed_in": "r²SCAN+rVV10", "starting_structure": "a calculated one from the Alexandria database"}, "values": {"lines_allowed_by_symmetry": 15, "strongest_line_cm-1": 163, "strongest_line_percent_of_area": 56, "strongest_line_efficiency_1e-9_per_cm_per_sr": 58, "total_efficiency_1e-9_per_cm_per_sr": 100, "lines": [{"frequency_cm-1": 51, "symmetry": "Ag", "area_percent_of_strongest": "<1", "kinetic_energy_and_motion": "Sr 45%, Te 38%, Se 17%"}, {"frequency_cm-1": 52, "symmetry": "Bg", "area_percent_of_strongest": 1, "kinetic_energy_and_motion": "Sr 44%, Te 40%, Se 16%"}, {"frequency_cm-1": 70, "symmetry": "Ag", "area_percent_of_strongest": 3, "kinetic_energy_and_motion": "Sr 45%, Te 42%"}, {"frequency_cm-1": 91, "symmetry": "Bg", "area_percent_of_strongest": 5, "kinetic_energy_and_motion": "Sr 96%"}, {"frequency_cm-1": 99, "symmetry": "Ag", "area_percent_of_strongest": 12, "kinetic_energy_and_motion": "Sr 98%"}, {"frequency_cm-1": 103, "symmetry": "Bg", "area_percent_of_strongest": 7, "kinetic_energy_and_motion": "Sr 80%"}, {"frequency_cm-1": 107, "symmetry": "Bg", "area_percent_of_strongest": 1, "kinetic_energy_and_motion": "Se 36%, Te 35%, Sr 29%"}, {"frequency_cm-1": 118, "symmetry": "Ag", "area_percent_of_strongest": 2, "kinetic_energy_and_motion": "Te 47%, Se 34%, Sr 19%"}, {"frequency_cm-1": 123, "symmetry": "Ag", "area_percent_of_strongest": "<1", "kinetic_energy_and_motion": "Sr 55%, Te 31%"}, {"frequency_cm-1": 127, "symmetry": "Ag", "area_percent_of_strongest": "<1", "kinetic_energy_and_motion": "Sr 69%, Se 17%"}, {"frequency_cm-1": 132, "symmetry": "Ag", "area_percent_of_strongest": "<1", "kinetic_energy_and_motion": "Se 55%, Sr 44%; stretches Sr–Se"}, {"frequency_cm-1": 138, "symmetry": "Ag", "area_percent_of_strongest": "<1", "kinetic_energy_and_motion": "Sr 55%, Se 25%, Te 20%; stretches Sr–Se"}, {"frequency_cm-1": 138, "symmetry": "Bg", "area_percent_of_strongest": "<1", "kinetic_energy_and_motion": "Sr 51%, Se 34%; stretches Sr–Se"}, {"frequency_cm-1": 156, "symmetry": "Ag", "area_percent_of_strongest": 44, "kinetic_energy_and_motion": "Sr 73%, Se 23%; stretches Sr–Se"}, {"frequency_cm-1": 163, "symmetry": "Ag", "area_percent_of_strongest": 100, "kinetic_energy_and_motion": "Sr 96%"}], "optical_modes_by_where_symmetry_allows_them": {"Raman": "10Ag + 5Bg", "infrared": "6Au + 12Bu"}, "mean_electronic_permittivity": 5.05}, "ground_state": {"method": "r²SCAN+rVV10", "program": "dft", "energy_above_hull_meV_per_atom": 27, "magnetic_order": "none"}, "notes_on_the_results": {"notes": ["In the vibration at 163 cm⁻¹, with the largest move of an atom taken as 0.1 Å, the first-order changes of length include +0.02 to +0.03 Å for Sr–S (3.09 to 3.11 Å long), +0.02 to +0.09 Å for Sr–Se (3.14 to 3.16 Å long) and −0.09 to −0.03 Å for Sr–Te (3.27 to 3.31 Å long, and changing most at 3.28).", "For the three strongest lines, the sites with at least 15% of the kinetic energy are: Sr1 (38%), Sr2 (33%) and Sr3 (26%) in the Ag line at 163 cm⁻¹; Sr3 (53%) and Se (23%) in the Ag line at 156 cm⁻¹; Sr1 (38%), Sr3 (34%) and Sr2 (25%) in the Ag line at 99 cm⁻¹. An element's sites are numbered in the structure's order.", "With a least direct gap of only 2.24 eV in r²SCAN+rVV10, the Raman strengths are rough, and in our test a gap of 1.2 eV gave ZnO the wrong strongest line. They grow fast as a gap narrows, so any error in the gap shows in them, and a laser of 2.33 eV that is near the real gap, or above it, gives other strengths, by resonance.", "A separate calculation of its harmonic spectrum, by frozen waves, found no imaginary mode at its own wavevectors."]}, "run_times": {"this_property": ["r²SCAN+rVV10 finite-difference Γ-point phonons with their ground state (12 atoms, 36 k-points): 2.6 min on 16 vCPUs (Intel Xeon).", "r²SCAN DFPT permittivity and Born charges with their ground state (12 atoms, 36 k-points, further k-points of its own for the field's response): 72 s on 16 vCPUs (AMD EPYC).", "r²SCAN DFPT Raman tensors and χ⁽²⁾ with their ground state (12 atoms, 75 k-points, 256-point k-mesh for the density and further k-points of its own for the field's response): 7.6 min on 16 vCPUs (Intel Xeon).", "Together these used 3.0 vCPU-hours."]}}